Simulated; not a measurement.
{"formula": "BaCaGaGe", "space_group": "Amm2", "property": "electric field gradients and quadrupole couplings", "method": {"name": "r²SCAN", "program": "dft", "known_error": "In our tests on 74 crystals, 83 quadrupole couplings of various elements lay typically 10% from the measured ones, and within 25% four times in five, though small ones can be far off."}, "notes": ["The gradients are for atoms at rest. Vzz is the tensor's principal value of largest size. A coupling is the size of eQVzz/h, for the isotope's tabulated quadrupole moment Q (Stone, IAEA, INDC(NDS)-0833, 2021)."], "caution": "Some of these results are doubtful; see the notes after them.", "structure": {"cell": {"a": 4.237, "b": 4.63, "c": 12.565}, "sites": [["Ba", "2a", 0, 0, 0], ["Ca", "2b", 0.5, 0, 0.2677], ["Ga", "2a", 0, 0, 0.7182], ["Ge", "2b", 0.5, 0, 0.5971]], "relaxed_in": "r²SCAN", "starting_structure": "a calculated one from the Alexandria database"}, "values": {"sites": {"Ba": {"Vzz_1e21_V_per_m2": 3.8, "asymmetry": 0.9, "isotope": "137Ba", "quadrupole_coupling_size_MHz": 21.7, "highest_NQR_line_MHz": 12.2}, "Ca": {"Vzz_1e21_V_per_m2": 1.97, "asymmetry": 0.59, "isotope": "43Ca", "quadrupole_coupling_size_MHz": 1.95, "highest_NQR_line_MHz": 0.401}, "Ga": {"Vzz_1e21_V_per_m2": 2.44, "asymmetry": 0.99, "isotope": "69Ga", "quadrupole_coupling_size_MHz": 10.1, "highest_NQR_line_MHz": 5.81}, "Ge": {"Vzz_1e21_V_per_m2": -6.68, "asymmetry": 0.02, "isotope": "73Ge", "quadrupole_coupling_size_MHz": 31.7, "highest_NQR_line_MHz": 5.28}}}, "ground_state": {"method": "r²SCAN", "program": "dft", "energy_above_hull_meV_per_atom": 63, "magnetic_order": "none"}, "notes_on_the_results": {"notes": ["By Löwdin's projections, Ga's p orbital along the axis of Vzz holds 0.86 electrons, and the two across it 0.78 each on average. These counts move charge from anions to cations, so they compare only between sites with like neighbours, and to about 0.03 electron. In our tests an imbalance of under 0.2 electron followed the gradient poorly.", "At Ba, Ca and Ge, a coarser mesh of k-points may change the gradient by up to a quarter, or by 0.04 × 10²¹ V/m² where it is small.", "Where the asymmetry is near 1, Vzz's sign and axis say little."]}, "run_times": {"this_property": ["r²SCAN single point with electric field gradients, 2 runs (4 atoms): 19 s (3,234 k-points) and 47 s (8,208 k-points) on 16 vCPUs (AMD EPYC).", "r²SCAN single point (4 atoms, 1,760 k-points): 50 s on 4 vCPUs (AMD EPYC).", "Together these used 21 vCPU-minutes."]}}